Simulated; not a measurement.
{"formula": "ScPd6Au5", "space_group": "Immm", "property": "electric field gradients and quadrupole couplings", "method": {"name": "r²SCAN", "program": "our DFT code", "known_error": "These runs use's own PAW data, which differ from the ground state's."}, "notes": ["The gradients are for atoms at rest. Vzz is the tensor's principal value of largest size. A coupling is the size of eQVzz/h, for the isotope's tabulated quadrupole moment Q (Stone, IAEA, INDC(NDS)-0833, 2021). A site's number counts its element's sites in the structure's order.", "Spin–orbit coupling is left out, which can move the gradients at and beside Au. In our tests it moved some heavy elements' by next to nothing, and Bi's in Bi₂Se₃ by over half."], "caution": "Some of these results are doubtful; see the notes after them.", "values": {"sites": {"Sc": {"Vzz_1e21_V_per_m2": 0.46, "asymmetry": 0.87, "isotope": "45Sc", "quadrupole_coupling_size_MHz": 2.43, "highest_NQR_line_MHz": 0.479}, "Pd1": {"Vzz_1e21_V_per_m2": -5.02, "asymmetry": 0.28, "isotope": "105Pd", "quadrupole_coupling_size_MHz": 80.2, "highest_NQR_line_MHz": 23.7}, "Pd2": {"Vzz_1e21_V_per_m2": 5.17, "asymmetry": 0.27, "isotope": "105Pd", "quadrupole_coupling_size_MHz": 82.5, "highest_NQR_line_MHz": 24.4}, "Au1": {"Vzz_1e21_V_per_m2": -1.02, "asymmetry": 0.99, "isotope": "197Au", "quadrupole_coupling_size_MHz": 13.4, "highest_NQR_line_MHz": 7.74}, "Au2": {"Vzz_1e21_V_per_m2": -1.12, "asymmetry": 0.84, "Vzz_axis": "along b", "isotope": "197Au", "quadrupole_coupling_size_MHz": 14.8, "highest_NQR_line_MHz": 8.22}, "Au3": {"Vzz_1e21_V_per_m2": -7.37, "asymmetry": 0.42, "Vzz_axis": "along b", "isotope": "197Au", "quadrupole_coupling_size_MHz": 97.5, "highest_NQR_line_MHz": 50.2}}}, "structure": {"cell": {"a": 4.135, "b": 7.678, "c": 12.276}, "sites": [["Sc", "2a", 0, 0, 0], ["Pd", "4h", 0, 0.252, 0.5], ["Pd", "8l", 0, 0.2482, 0.1654], ["Au", "2d", 0.5, 0, 0.5], ["Au", "4i", 0, 0, 0.3332], ["Au", "4j", 0.5, 0, 0.1648]], "relaxed_in": "r²SCAN", "starting_structure": "a calculated one from the Alexandria database"}, "ground_state": {"method": "r²SCAN", "program": "our DFT code", "energy_above_hull_meV_per_atom": 0, "magnetic_order": "none"}, "notes_on_the_results": {"notes": ["At Au1, a coarser mesh of k-points changes the gradient by 16%.", "At Au2, a coarser mesh of k-points changes the gradient by 17%.", "By Löwdin's projections in our DFT code, Au1's d orbitals hold 9.75 electrons, and dxy + dx²−y² − (dxz + dyz)/2 − dz² is +0.01, with z along the axis of Vzz; Au2's d orbitals hold 9.73 electrons, and dxy + dx²−y² − (dxz + dyz)/2 − dz² is +0.01, with z along the axis of Vzz; Au3's d orbitals hold 9.70 electrons, and dxy + dx²−y² − (dxz + dyz)/2 − dz² is −0.02, with z along the axis of Vzz. These counts move charge from anions to cations, so they compare only between sites with like neighbours, and to about 0.03 electron. A positive imbalance makes Vzz more positive, but uneven p orbitals, which aren't counted, often outweigh it.", "The gradient at Pd1 and Pd2 is what is left of large parts that cancel. In our repeats of gradients over 0.3 × 10²¹ V/m² that passed our other checks, our DFT code's and VASP's sizes differed by over a quarter at 3 of 36 sites of Pd.", "The gradient at Au1, Au2 and Au3 is less sure than the known error says. Those of linear gold(I) were 11 to 38% too small, and those of square-planar gold(III) up to 1.9 mm/s off, most of all where the measured one is near zero.", "At Sc, Pd1 and Pd2, a coarser mesh of k-points may change the gradient by up to a quarter, or by 0.04 × 10²¹ V/m² where it is small.", "Where the asymmetry is near 1, Vzz's sign and axis say little."]}, "run_times": {"this_property": ["Our DFT code, r²SCAN single point with electric field gradients (12 atoms, 1,080 k-points): 83 s on 4 vCPUs (Intel Xeon).", "Our DFT code, r²SCAN single point with electric field gradients on a coarser k-mesh as a check (12 atoms, 480 k-points): 45 s on 4 vCPUs (Intel Xeon).", "Our DFT code, r²SCAN single point (12 atoms, 540 k-points): 16 s on 16 vCPUs (AMD EPYC).", "Together these used 13 vCPU-minutes."]}}